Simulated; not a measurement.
{"formula": "Na2Pa2HfSe6", "space_group": "C2/m", "property": "band gap", "method": {"name": "HSE06, without phonons or spin–orbit coupling", "program": "dft", "known_error": "In our tests HSE06 left no gap in two magnets that are measured to have one of about 1 eV or more."}, "notes": ["The calculation keeps the crystal's symmetry, so it could miss a gap that needs orbitals or charges to order, or atoms to pair.", "The remaining notes are on the crystal's structure and ground state.", "Few compounds of Pa have been made, so a missing competing phase is likelier than usual.", "A partly filled 5f shell has several states in r²SCAN, and a calculation can end in one that is up to 0.1 eV per atom above the lowest, with another gap and another ranking of the magnetic orders.", "r²SCAN puts the filled 5f levels of protactinium too high and the empty ones too low, which can close a gap.", "r²SCAN+rVV10 can give a metal moments that are too large, or that the real one lacks, and can choose the wrong order."], "caution": "The crystal's structure or ground state is in some doubt; see the notes after the results.", "values": {"band_gap_eV": 0.0}, "structure": {"cell": {"a": 6.962, "b": 11.768, "c": 7.408, "beta": 107.71}, "sites": [["Na", "4g", 0, 0.1736, 0], ["Pa", "4h", 0, 0.3402, 0.5], ["Hf", "2c", 0, 0, 0.5], ["Se", "4i", 0.2301, 0, 0.2598], ["Se", "8j", 0.2348, 0.1595, 0.7304]], "relaxed_in": "r²SCAN+rVV10", "starting_structure": "a calculated one from the Alexandria database"}, "ground_state": {"method": "r²SCAN+rVV10", "program": "dft", "energy_above_hull_meV_per_atom": 72, "band_gap_eV": 0.0, "band_gap_with_spin_orbit_eV": 0.0, "magnetic_order": "antiferromagnetic", "kind_of_order_is_decided_in_this_method": false}, "notes_on_the_results": {"notes": ["The bands touch, cross or nearly do, so any gap is under 0.05 eV.", "The band edges aren't followed once the gap has closed, so how far the bands overlap or have crossed is unknown.", "The remaining notes are on the crystal's structure and ground state.", "The ground state's moments on protactinium are the spins alone, without the orbital moments that spin–orbit coupling brings. The real moments on protactinium, and their order, may be quite different, or they may vanish.", "The magnetic order is undecided, since the lowest states are too close to rank with confidence."]}, "run_times": {"this_property": ["HSE06 single point with band energies, 2 runs (22 atoms, 30 k-points, bands at 7 k-points, spin-polarised): 38 min to 1.9 h each on 32 vCPUs (Intel Xeon).", "PBEsol+U single point, 3 runs (22 atoms, 9 k-points, spin-polarised): 29 s to 1.7 min each on 4 vCPUs (Intel Xeon), summing to 3.3 min.", "PBEsol+U search for the lowest filling of the orbitals (22 atoms, 9 k-points, spin-polarised, light settings): 69 s on 4 vCPUs (Intel Xeon).", "HSE06 single point with band energies, with its SCF unconverged, 4 runs (22 atoms, 30 k-points, bands at 7 k-points, spin-polarised): 11 to 23 min each on 32 vCPUs (Intel Xeon), summing to 70 min.", "Together these used 117 vCPU-hours."]}}